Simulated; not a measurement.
{"formula": "EuGd2BeO5", "space_group": "P2_1/c", "property": "magnetic ground state among collinear orders", "method": {"name": "r²SCAN", "program": "dft", "known_error": "On compounds whose moments are Eu's in our tests, it told rightly whether a magnet has a net moment or is an antiferromagnet in 40 of 65, gave a net moment to 25 of the 51 antiferromagnets, and gave moments to all 6 that have no magnetic order. Its competing phases and elements may have used any of our builds. Put on one zero, their energies agreed within 0.13 meV per atom in nine of ten, but about one magnetic run in fifty ended in another state."}, "notes": ["The moments are spins alone, and a site's is that within a sphere whose radius is about 0.4 of its atom's shortest bond.", "A label such as Gd1 counts that element's sites, in the structure's order.", "r²SCAN can make the volume of a compound of divalent Eu 5% too small.", "r²SCAN puts europium's filled 4f states too high, so the real gap may be much wider than r²SCAN's."], "caution": "Some of these results are doubtful; see the notes after them.", "values": {"magnetic_order": "ferrimagnetic", "kind_of_order_is_decided_in_this_method": false, "net_moment_μB_per_formula_unit": 7.0, "magnetisation_T": 0.75, "site_moments_μB": {"Eu": -6.71, "Gd1": 6.84, "Gd2": 6.86}, "list_of_orders": [{"order": "spins opposed in none of the Eu–Gd2 pairs at 3.26 Å, all of the Eu–Gd1 pairs at 3.39 Å, all of the Gd2–Gd2 pairs at 3.50 Å, half of the Eu–Gd2 pairs at 4.96 Å, none at 5.00 Å and all at 5.04 Å", "energy_meV_per_magnetic_atom": -5.0}, {"order": "the ground state's order (spins opposed in all of the Eu–Gd2 pairs at 3.26 Å, all of the Eu–Gd1 pairs at 3.39 Å, none of the Gd2–Gd2 pairs at 3.50 Å, all of the Eu–Gd2 pairs at 4.96 Å, all at 5.00 Å and all at 5.04 Å)", "energy_meV_per_magnetic_atom": -4.5}, {"order": "spins opposed in 3/4 of the Eu–Gd2 pairs at 3.26 Å, all of the Eu–Gd1 pairs at 3.39 Å, half of the Gd2–Gd2 pairs at 3.50 Å, 3/4 of the Eu–Gd2 pairs at 4.96 Å, 3/4 at 5.00 Å and 3/4 at 5.04 Å", "energy_meV_per_magnetic_atom": -4.4}, {"order": "parallel spins", "energy_meV_per_magnetic_atom": 0}]}, "structure": {"cell": {"a": 7.126, "b": 6.475, "c": 9.395, "beta": 90.44}, "sites": [["Eu", "4e", 0.0203, 0.0821, 0.3277], ["Gd", "4e", 0.2507, 0.5953, 0.4775], ["Gd", "4e", 0.4774, 0.083, 0.3236], ["Be", "4e", 0.2549, 0.1926, 0.5996], ["O", "4e", 0.0592, 0.1938, 0.0657], ["O", "4e", 0.269, 0.1325, 0.7747], ["O", "4e", 0.2745, 0.6658, 0.7208], ["O", "4e", 0.2707, 0.522, 0.0092], ["O", "4e", 0.4431, 0.181, 0.0687]], "relaxed_in": "r²SCAN", "starting_structure": "a measured one from the Crystallography Open Database"}, "ground_state": {"method": "r²SCAN", "program": "dft", "energy_above_hull_meV_per_atom": 0}, "notes_on_the_results": {"notes": ["By their coarse meshes of k-points, the list's energies can be several meV off.", "The magnetic order is undecided, since the lowest states are too close to rank with confidence. One of them has opposed spins and no net moment, and the values are for another. Spins are opposed in all of the Eu–Gd2 pairs at 3.26 Å and in all of the Eu–Gd1 pairs at 3.39 Å. The pairs that O bridges at over 140° are Eu–O–Gd at 4.95 to 5.14 Å (158 to 174°), all opposed; Gd–O–Gd at 5.11 to 5.17 Å (156 to 158°), all parallel; and Eu–O–Eu at 5.18 Å (159°), all parallel.", "No state is clearly lower than this one, of those found from 68 collinear starts. The list's distances and energies, per Eu or Gd atom, are from rougher runs with fewer k-points, on the structure relaxed from parallel spins. With the full k-points, and relaxed only where that promised a gain, this state lies 4.5 meV per Eu or Gd atom below parallel spins. Relaxing this order promised next to no gain, so its structure is the one to which the parallel start relaxed. The list leaves out further states, from −4.4 up."]}}